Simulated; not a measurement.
{"property": "XPS core-level shifts at a defect", "host": "rhombohedral LaAlO₃", "formula": "LaAlO3", "space_group": "R-3c", "defect": "N on a site of O", "symbol": "N_O(+3)", "charge": 3, "series": ["Core-level shifts of N in rhombohedral LaAlO₃", "Core-level shifts of the host's atoms around a guest on a site of O in rhombohedral LaAlO₃"], "method": "Every value is calculated by DFT, and not measured, in the plane-wave PAW program VASP 6.6.1. The cell has 160 sites, on a lattice from r²SCAN in our DFT code, with one mean-value k-point, a cutoff of 410 eV and the PAW files Al_GW, La, N and O. The start is the lowest state of this charge in an earlier search of many sites, shapes and spins, in r²SCAN and HSE06. Its relaxation is in the meta-GGA r²SCAN, as a closed shell. That state's bonds, charges and core levels are used to choose at most three atoms, within 5.5 Å of the defect. On that structure, r²SCAN, the screened hybrid HSE06 and the GGA PBEsol give each one's binding energy as the difference of two total energies (ΔSCF), without and with a whole core hole. Its electron leaves the cell, the valence electrons relax, and the atoms and the other core electrons are held. The hole has no spin, and there is no spin–orbit coupling. Such an energy holds a constant of the PAW file, so only its shift is given, from a reference in the same supercell. Our own code aligns each cell with the perfect one by its far atoms' core levels, and takes out the potential of a charged defect's images, as Kumagai and Oba's point charges (Phys. Rev. B 89, 195205) in the crystal's calculated static permittivity. Bader charges are from critic2, with the smooth valence density summed in the whole density's basins, so they can differ from all-electron ones. The warm-ups start from neutral atoms' density, which in a charged cell draws a harmless warning from VASP's mixer (BRMIX).", "definitions": "A positive shift is to a higher binding energy. It's that between two peaks of one sample, with one Fermi level, in the limit of few defects. A defect that moves the Fermi level also moves all the peaks together, which isn't counted. A charged defect's own potential is counted, with no screening by free carriers or by a nearby defect of the other sign. The initial-state part is from the Kohn–Sham core level in the ground state, and the screening part is the rest, which is negative where the electrons screen the hole better than at the reference. The final state is the one that an SCF with a closed shell reached, and there are no satellites, widths or intensities. Few atoms lie beside a dilute defect, so a shift doesn't show that its peak could be seen. A small v is a vacancy.", "lab_check": "This method missed its lab check, whose mark was a mean miss of 25%. On 36 shifts of a host's atom with one or two known bonds changed, r²SCAN's mean miss was 0.63 eV, or 56% of the measured shifts' mean size (59% in HSE06 and 52% in PBEsol). Of the 34 that were measured at 0.3 eV or more, it gave 33 the right sign and 1 almost no shift, but it gave the smaller shift of Si–H in silicon the wrong sign. All are lines of O, C, Si, Ge or As, so no metal's line was checked, and none was measured at a lone defect in a bulk crystal. They are of the same bond at a surface, at an interface or in a film, where its strain, screening and charge differ. Our shift was too large in 13 of the 14 where our defect was charged (mostly O–H), and too small in 15 of the 22 where it was neutral. On 6 shifts between two forms of a guest, mostly in heavily doped or implanted samples, r²SCAN's mean miss was 2.55 eV (89%), with every sign right. Most of that miss is from two shifts in SiO₂ between forms of opposite charge, which it made about 2.5 times too large.", "known_error": "In our tests in r²SCAN, a cell about twice as large moved 35 shifts at 16 charged defects by a mean 0.02 eV (1.5% of their mean size) and at most 0.08, and 12 shifts at 6 neutral ones by a mean 0.04 eV (6%) and at most 0.15, at a deep defect in silicon. A cutoff of 600 eV with harder PAW files for the light elements moved 20 shifts by a mean 0.01 eV (0.7%). Like atoms' core levels in the perfect cells differ by up to 0.04 eV, and mostly by under 0.01, so a shift of under 0.1 eV means little. Searching 61 defects again, with three times the random moves, found a lower state at 7 of their 183 stable charges (4%).", "notes": ["In our tests on a few gas molecules, the frozen core of this PAW file for Al put two Al 2p shifts a mean 0.15 eV (12%) off all-electron ΔSCF's in PySCF."], "lines": [{"line": "N 1s", "atom": "N1", "which": "the defect's own N", "neighbours_in_r²SCAN": "2 O at 1.46 to 1.51 Å, 1 Al at 1.83 Å and 2 La at 2.41 to 2.66 Å", "Bader_charge_in_r²SCAN_e": -0.44, "against": "the line of N_O(-1) in the same crystal", "shift_eV": {"r²SCAN": 6.8, "HSE06": 6.93, "PBEsol": 6.4}, "agreement_between_methods": "The three methods agree on the sign. They span 0.53 eV, or 8% of their mean size.", "parts_in_r²SCAN_eV": {"initial_state": 6.11, "screening": 0.69}, "alignment_and_images_included_in_r²SCAN_eV": 0.48, "reference_sites_in_r²SCAN": [{"neighbours": "2 Al at 1.90 Å and 4 La at 2.46 to 2.76 Å", "Bader_charge_e": -2.02}]}, {"line": "Al 2p", "atom": "Al4", "which": "the Al whose bonds the defect changes most, or one of several such, which is on or near a site of its own, 1.8 Å from the nearest part of the defect", "neighbours_in_r²SCAN": "4 O at 1.72 to 1.96 Å and 1 N at 1.83 Å", "Bader_charge_in_r²SCAN_e": 2.47, "against": "the line of Al in the perfect crystal", "shift_eV": {"r²SCAN": 0.2, "HSE06": 0.24, "PBEsol": 0.19}, "agreement_between_methods": "The three methods agree on the sign. They span 0.05 eV, or 24% of their mean size.", "parts_in_r²SCAN_eV": {"initial_state": 0.22, "screening": -0.02}, "alignment_and_images_included_in_r²SCAN_eV": 0.36, "reference_sites_in_r²SCAN": [{"neighbours": "6 O at 1.90 Å", "Bader_charge_e": 2.52}]}, {"line": "O 1s", "atom": "O3", "which": "the O whose bonds the defect changes most, or one of several such, which is on or near a site of its own, 1.5 Å from the nearest part of the defect", "neighbours_in_r²SCAN": "1 N at 1.51 Å, 1 Al at 1.96 Å and 3 La at 2.47 to 2.85 Å", "Bader_charge_in_r²SCAN_e": -0.99, "against": "the line of O in the perfect crystal", "shift_eV": {"r²SCAN": 2.65, "HSE06": 2.73, "PBEsol": 2.52}, "agreement_between_methods": "The three methods agree on the sign. They span 0.21 eV, or 8% of their mean size.", "parts_in_r²SCAN_eV": {"initial_state": 2.89, "screening": -0.24}, "alignment_and_images_included_in_r²SCAN_eV": 0.36, "reference_sites_in_r²SCAN": [{"neighbours": "2 Al at 1.90 Å and 4 La at 2.52 to 2.85 Å", "Bader_charge_e": -1.55}]}], "structure_in_r²SCAN": {"shape": "One N lies between the sites, with 2 O at 1.46 to 1.51 Å, 1 Al at 1.83 Å and 2 La at 2.41 to 2.66 Å. A 6-fold site of O is empty, 1.35 Å from the N. Of the host's other atoms, these have drawn apart: Al–O from 1.90 to 2.50 Å.", "largest_force_eV_per_Å": 0.03, "triplet_above_the_closed_shell_at_this_structure_and_k_point_eV": 3.82, "nearest_and_most_shifted_atoms": {"columns": "atom, x, y and z (Å from the defect's middle), Bader charge (e), and initial-state shift (eV; Al 2p, La 3d, N 1s and O 1s) from its own site in the perfect crystal, or for one of the defect's own atoms from its reference", "rows": ["N1 0.042 0.226 -0.633 -0.44 +6.11", "O2 0.094 1.384 -1.520 -1.00 +2.83", "O3 0.880 -0.817 -1.329 -0.99 +2.89", "Al4 1.812 0.563 -0.303 +2.47 +0.22", "Al5 -1.430 -1.232 1.807 +2.49 +0.41", "La6 -1.522 -1.282 -1.674 +2.13 -0.34", "O7 -1.345 0.419 2.668 -1.56 +0.61", "O8 0.169 -1.698 2.674 -1.56 +0.57", "O9 -1.118 -2.602 0.587 -1.56 +0.56", "La10 -1.406 2.050 0.661 +2.16 +0.46", "O11 -2.686 -0.502 0.640 -1.56 +0.44", "O12 2.603 -0.586 0.715 -1.58 +0.82", "O13 1.643 1.976 0.706 -1.58 +0.69", "La14 1.428 0.447 2.940 +2.15 +0.31", "O15 -2.583 1.080 -1.544 -1.55 +0.26", "La16 1.394 -2.793 0.660 +2.17 +0.25", "O17 2.903 1.025 -1.552 -1.58 +0.76", "O18 -2.568 -2.082 2.876 -1.57 +0.57"]}, "references": {"N_O(-1)": "One N lies on a 6-fold site of O, with 2 Al at 1.90 Å and 4 La at 2.46 to 2.76 Å."}, "primitive_cell_Å": ["-2.6844 1.5498 4.3704", "-2.6844 -1.5498 -4.3704", "0.0000 -3.0997 4.3704"], "supercell_matrix": [[-1, 1, -1], [-1, 1, 3], [3, 1, -1]], "nearest_image_Å": 13.1}, "run_times": ["r²SCAN relaxation in VASP, with core levels and a triplet's single point, 2 runs (160 atoms): 1,467 to 2,856 s each on 16 vCPUs (AMD EPYC).", "r²SCAN relaxation of the perfect cell in VASP, with core levels (160 atoms): 335 s on 16 vCPUs (Intel Xeon).", "r²SCAN single point in VASP, and its Bader charges in critic2, 3 runs (160 atoms): 338 to 2,139 s each on 16 vCPUs (AMD EPYC, Intel Xeon).", "r²SCAN single points without a core hole and with each, in VASP, from a semilocal warm-up, 4 runs (160 atoms): 584 to 3,636 s each on 16 vCPUs (AMD EPYC, Intel Xeon).", "HSE06 single point without a core hole, in VASP, from a semilocal warm-up, 3 runs (160 atoms): 1,939 to 2,245 s each on 16 vCPUs (AMD EPYC).", "HSE06 single point with a core hole, in VASP, from a semilocal warm-up, 6 runs (160 atoms): 1,308 to 2,913 s each on 16 vCPUs (AMD EPYC, Intel Xeon).", "PBEsol single points without a core hole and with each, in VASP, from a semilocal warm-up, 4 runs (160 atoms): 331 to 854 s each on 16 vCPUs (AMD EPYC).", "PBEsol single point without a core hole, in VASP, from a semilocal warm-up (160 atoms): 353 s on 16 vCPUs (AMD EPYC)."]}